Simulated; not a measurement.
{"molecule": "RhCl2(OH)", "what": "The cross section and rate for the ionisation of dichloro(hydroxo)rhodium by electrons, with its polarisability, in the gas", "formula": "HCl2ORh", "ligands": {"OH": "hydroxo"}, "about": "Each species is calculated as one molecule in vacuum, in its lowest form found. Molecules are chosen to fill series, and some have never been made.", "series": ["The ions of MCl2(OH), in the gas", "The ions of RhCl2X, in the gas", "The ions of RhClₙ(OH), in the gas", "The ions of RhCl₃₋ₙ(OH)ₙ, in the gas"], "method": {"structure": "The lowest form found of the neutral, a singlet, from starts that the learned potential OrbMol-v2 proposed. It was relaxed in ωB97X-D3(BJ), in PySCF.", "cross_section": "The binary-encounter-Bethe (BEB) model of Kim and Rudd (Phys. Rev. A 50, 3954), a formula with no fitted constant, on the binding and kinetic energies of Hartree–Fock orbitals from PySCF 2.15.1. Those are in def2-TZVP. The level with the largest share (76%) of the orbital that ωB97X-D3(BJ)'s ion lacks is moved to ωB97M-V's vertical ionisation energy, as is any that lies above that, and the others keep Hartree–Fock's energies, which are often too deep. The rates depend strongly on those levels, so they're rougher than the peak. It's the total over all the ions that a collision gives, but leaves out excitation followed by autoionisation. Orbitals of like energies are listed together. Atoms beyond Ne have that basis uncontracted, and SBKJC core potentials, after Huo and Kim (Chem. Phys. Lett. 319, 576). Ionisation from those cores is left out.", "on_G₀W₀'s_levels": "The same sum, on ωB97X-D3(BJ)'s orbitals in that basis, with their binding energies from PySCF's G₀W₀ (density-fitted, by analytic continuation), and with no level moved. Each estimates a band of the photoelectron spectrum, without spin–orbit coupling, though beyond about 20 eV a real band often breaks up into satellites. Levels that DFT puts deeper than 40 eV only keep DFT's energies, and are marked so. A level's make-up is Löwdin's, in the free atoms' orbitals.", "dipole_and_polarisability": "ωB97M-V without its VV10 term, in PySCF, with all electrons in x2c-TZVPPall and diffuse functions. The polarisability is the electronic part alone, from the dipole in small static fields."}, "checks_against_measurements": ["On 1 measured peak cross section of a transition metal's compound, BEB on Hartree–Fock's levels is off by 0.30 Å² (2.0%), but that is too few to judge. BEB on G₀W₀'s levels is off by 9.7%.", "The rates, and the cross sections away from the peak, aren't checked.", "On 23 measured first photoelectron bands of transition metals' compounds (mostly closed shells), G₀W₀ is off by a mean of 0.25 eV (2.6%) and at most 0.7 eV, which passes the limit of 5% that was set beforehand. Their deeper levels aren't checked.", "On 16 measured polarisabilities (of hydrides, halides, three metallocenes and OsO4), ωB97M-V is off by a mean of 0.31 Å³ (3.6%), which passes the limit of 6% that was set beforehand, as do its trends. It had no case like this one, so this counts as unchecked."], "doubts": ["Some of these results are doubtful; see the notes after them."], "vertical_ionisation_energy_eV": {"ωB97M-V": 10.02, "PBE0-D3(BJ)": 9.72, "r²SCAN-D4": 9.38, "B2GP-PLYP-D3(BJ)": 9.74, "CCSD(T)": 9.77}, "Hartree–Fock_orbitals_[binding_eV,kinetic_eV,electrons]": [[11.7, 40.8, 2, "moved to the ionisation energy"], [12.0, 40.6, 2], [12.4, 25.9, 2], [12.7, 38.7, 2], [13.6, 31.5, 2], [14.1, 51.3, 2], [14.9, 43.1, 2], [15.3, 58.0, 2], [15.9, 59.6, 2], [16.7, 62.8, 2], [17.4, 63.1, 2], [20.2, 56.1, 2], [29.3, 16.0, 4], [36.7, 75.0, 2], [68.3, 65.4, 6], [105.9, 43.5, 2], [560.8, 794.5, 2]], "BEB_cross_section_Å²": {"12 eV": 0.23, "15 eV": 1.31, "20 eV": 3.92, "30 eV": 7.73, "50 eV": 11.1, "70 eV": 12.0, "100 eV": 11.9, "200 eV": 9.79, "500 eV": 5.92, "1000 eV": 3.63}, "its_peak": {"eV": 81, "Å²": 12.1}, "BEB_rate_coefficient_for_Maxwellian_electrons_m³_per_s": {"kT = 2 eV": {"value": 2e-16, "with_the_methods'_highest_and_lowest_ionisation_energies": [2e-16, 2.5e-16]}, "kT = 3 eV": {"value": 1.9e-15, "with_the_methods'_highest_and_lowest_ionisation_energies": [1.9e-15, 2.1e-15]}, "kT = 5 eV": {"value": 1.4e-14, "with_the_methods'_highest_and_lowest_ionisation_energies": [1.4e-14, 1.5e-14]}, "kT = 10 eV": {"value": 7.7e-14, "with_the_methods'_highest_and_lowest_ionisation_energies": [7.7e-14, 8e-14]}}, "on_G₀W₀'s_levels": {"G₀W₀_levels_[binding_eV,kinetic_eV,electrons,make-up]": [[10.1, 55.7, 4, "51% Cl 3p, 42% Rh 4d"], [10.5, 62.4, 2, "60% Rh 4d, 28% Cl 3p"], [11.6, 27.5, 2, "93% Cl 3p"], [12.3, 43.9, 2, "50% Cl 3p, 38% O 2p"], [12.4, 29.8, 2, "78% Cl 3p"], [13.4, 37.6, 2, "65% Cl 3p"], [13.5, 45.1, 2, "49% Cl 3p, 41% Rh 4d"], [13.7, 45.4, 2, "49% Rh 4d, 45% Cl 3p"], [14.4, 61.6, 2, "57% O 2p, 30% Rh 4d"], [14.6, 53.2, 2, "44% Rh 4d, 32% O 2p"], [18.1, 56.9, 2, "65% O 2p"], [24.9, 16.2, 4, "92% Cl 3s"], [31.5, 76.1, 2, "76% O 2s"], [58.9, 65.5, 4, "100% Rh 4p", "DFT's"], [59.9, 65.3, 2, "98% Rh 4p", "DFT's"], [92.7, 44.0, 2, "99% Rh 4s", "DFT's"], [524.8, 793.9, 2, "100% O 1s", "DFT's"]], "BEB_cross_section_Å²": {"10 eV": 0.00188, "12 eV": 0.513, "15 eV": 2.26, "20 eV": 5.56, "30 eV": 9.96, "50 eV": 13.6, "70 eV": 14.5, "100 eV": 14.2, "200 eV": 11.5, "500 eV": 6.89, "1000 eV": 4.2}, "its_peak": {"eV": 77, "Å²": 14.5}, "BEB_rate_coefficient_for_Maxwellian_electrons_m³_per_s": {"kT = 2 eV": 3.4e-16, "kT = 3 eV": 2.9e-15, "kT = 5 eV": 2e-14, "kT = 10 eV": 1e-13}, "agreement": "Its first level, at 9.98 eV, is 1% below ωB97M-V's vertical ionisation energy without its spin–orbit shift. Its peak is 20% above that on Hartree–Fock's levels, and its rate at kT = 3 eV is 56% above theirs."}, "in_ωB97M-V": {"dipole_moment_D": 1.77, "mean_polarisability_Å³": 10.9}, "atoms_in_ωB97X-D3(BJ)_Å": "Rh 0.000 0.000 0.000; Cl 2.006 -0.333 -0.760; Cl -1.155 0.342 -1.805; O -0.146 1.275 1.275; H 0.135 2.158 0.999", "notes_on_the_results": {"doubts": ["The methods disagree on the spin of RhCl2(OH): the triplet is lower in r²SCAN-D4, by up to 0.03 eV. The relaxed RhCl2(OH) is taken as the singlet in every method.", "In the reference determinant of B2GP-PLYP-D3(BJ), RhCl2(OH)⁺ at the neutral's structure is a mixture of spins (⟨S²⟩ is 0.91, against 0.75 for a pure doublet), which makes B2GP-PLYP-D3(BJ) less sure."]}, "run_times": ["ωB97X-D3(BJ) relaxations of a neutral species, with its vibrations, and its single points in four functionals and with spin–orbit coupling, and its ions at that structure, its Hartree–Fock orbitals and its dipole in small fields, in PySCF (5 atoms): 1,183 s on 4 vCPUs (Intel Xeon).", "ωB97X-D3(BJ) single points of a neutral and its cation, with the neutral's Hartree–Fock orbitals and G0W0 levels, in PySCF (5 atoms): 33 s on 4 vCPUs (AMD EPYC)."]}